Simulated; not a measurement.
{"material": "amorphous SiO₂/largely crystalline HfO₂ with an oxide layer of 50% Ba and 50% Nb", "family": "dipole layers between amorphous silica and largely crystalline hafnia", "design": {"dopant": "Ba", "codopant": "Nb", "share": 50}, "added_cations_1e14_per_cm2": {"Ba": 3.63, "Nb": 3.63}, "method": "Learned potentials made this structure. NEP89 quenched the two films, and PET-MAD relaxed them, and then, with every mass set to 25 u, melted the middle of the stack at 5000 K, held it at 3200 K for 4.5 ps, cooled it to 1400 K in 9 ps and then to 100 K, and relaxed it. r²SCAN at 500 eV (PAW, Γ point, dipole correction) then relaxed it for up to 12 steps, towards 0.12 eV/Å. Atoms tagged 0 stayed where the potentials put them, and those tagged 2 moved as one body. The undoped stacks' and crystalline oxides' values were calculated beforehand in the DFT code, with the same PAW files. A threshold shift is the vacuum step of a blank, which is the same stack with a layer of HfO₂, less this stack's.", "check_against_measurements": "This method missed its check: for six elements, differences between mean shifts were 0.32 V off, where 0.25 was allowed and predicting no change gives 0.44. That supports a large change's direction, and not its size. The other quantities are unchecked. No measured shift was compared for Ba. No measured shift was compared for Nb.", "limits": "There is no silicon channel, gate metal or fixed charge, and the layer was put at the interface by hand. The potentials have no explicit long-range electrostatics. PET-MAD's energies favour large dipoles more than r²SCAN's do, so it probably exaggerates differences between layers. The slab's free faces can set its gap. The melt's height is fixed by an assumed volume for each oxide, which the added thickness mostly repeats.", "note": "This is one small glass. Its step scatters from glass to glass by 0.6 to 1.2 V, depending on the layer, so only the mean of many is a prediction. A state's shares are as the DFT code divides it among the atoms, and another division would give other shares.", "zero_of_the_shifts": "The blank only adds HfO₂ to HfO₂, which should shift nothing, yet its vacuum step lies 0.26 ± 0.05 V from that of the stack with no layer, for an unknown cause. So the zero of these shifts is unsure by about that much, and those from the blank were mostly more negative than the measured ones.", "threshold_shift_of_all_cells_V": {"mean": -0.804, "standard_error": 0.074, "cells": 128, "mean_from_the_stack_with_no_layer": -0.539}, "r2SCAN": {"vacuum_step_hafnia_less_silica_eV": -2.095, "slab_gap_eV": 2.132, "highest_filled_state_shares": {"O": 0.92, "Si": 0.03, "Hf": 0.0, "Ba": 0.05, "Nb": 0.0}, "lowest_empty_state_shares": {"O": 0.34, "Si": 0.0, "Hf": 0.05, "Ba": 0.0, "Nb": 0.61}, "threshold_shift_V": 0.265, "largest_force_left_eV_per_angstrom": 0.109, "dopants": {"Ba": {"effective_coordination_number": 5.04, "oxygen_bond_angstrom": 2.702, "share_of_its_oxygens_on_Si": 0.63, "share_of_its_oxygens_on_Hf": 0.26}, "Nb": {"effective_coordination_number": 4.64, "oxygen_bond_angstrom": 1.927, "share_of_its_oxygens_on_Si": 0.21, "share_of_its_oxygens_on_Hf": 0.53}}, "Si_O_Si_bridges": 44, "oxygens_on_one_Si": 8, "O_O_bonds": 0}, "structure_from_the_learned_potentials": {"cell_angstrom": [10.5, 10.5, 30.0], "elements": "O O Si O O Si O O O O Si Si O Si O O Si Si Si O Si O O O Si Si O O O O Si Si O O O O Si O O O O O Si O Si Si O Si O O O O Si O O O O O O O O Si O Si Si Si O O Si O O O O O Hf O O O O O O Hf Hf Hf Hf O Hf Hf O O O O O O O Hf O Hf O O O O O O Hf O Hf Hf O O Hf O Hf O O O O O Hf Hf Hf O O Hf O O O Hf O O O Hf Hf O O Hf O O O O Hf Hf O O O Ba Ba O O Ba O O O O O O Ba O O O O Nb Nb O Nb Nb", "tags": "1001110011011110011100101001010001101000000101000011000101100111111101012112212121111221111122222121122112221122212211111111222211122122121122221111111111111111111111", "positions_angstrom": [[10.007, 5.39, 11.067], [4.109, 6.675, 7.544], [1.584, 4.051, 8.067], [6.329, 9.828, 12.46], [7.497, 5.123, 11.113], [1.088, 5.671, 10.719], [2.352, 7.379, 5.79], [8.678, 5.124, 7.684], [1.17, 9.267, 12.896], [8.86, 3.374, 9.757], [1.629, 8.667, 6.511], [8.838, 4.248, 11.104], [9.244, 8.631, 12.231], [1.633, 8.692, 9.726], [5.42, 0.055, 10.132], [1.655, 8.47, 8.137], [7.398, 9.168, 8.6], [5.122, 6.171, 13.311], [6.76, 10.448, 11.027], [3.265, 3.908, 11.423], [3.836, 0.393, 6.368], [2.869, 3.189, 7.599], [3.858, 5.142, 13.694], [0.127, 3.354, 7.902], [2.684, 4.461, 12.791], [7.943, 5.652, 6.32], [7.91, 9.407, 5.5], [0.455, 9.581, 10.336], [6.96, 10.434, 7.68], [1.502, 7.171, 10.307], [5.672, 6.67, 7.963], [6.789, 10.482, 6.059], [5.194, 10.15, 5.818], [3.058, 9.498, 10.008], [4.961, 7.633, 13.982], [5.534, 3.272, 6.725], [10.43, 9.649, 11.932], [0.074, 8.82, 6.023], [6.182, 8.06, 8.659], [6.534, 6.389, 6.632], [7.602, 4.289, 5.447], [2.514, 9.981, 6.117], [3.943, 3.288, 6.369], [3.44, 1.646, 10.273], [9.007, 8.393, 6.226], [6.778, 10.295, 13.999], [3.984, 0.674, 7.974], [2.973, 6.073, 6.538], [8.116, 2.613, 7.35], [3.692, 1.853, 5.615], [9.949, 0.732, 12.091], [1.556, 4.568, 9.636], [9.042, 3.619, 8.198], [3.614, 4.779, 5.715], [7.008, 1.477, 5.414], [5.224, 5.993, 11.657], [8.846, 6.849, 5.673], [1.643, 5.592, 12.276], [8.929, 3.216, 12.367], [8.65, 8.45, 7.824], [5.913, 5.393, 8.931], [3.944, 0.299, 9.546], [7.514, 1.35, 11.256], [8.636, 1.584, 12.431], [4.275, 2.663, 11.242], [5.982, 5.017, 10.55], [0.89, 2.086, 17.153], [5.534, 3.459, 10.551], [7.038, 2.917, 6.184], [7.747, 9.555, 10.097], [1.665, 5.462, 7.289], [4.632, 1.961, 12.615], [0.433, 5.933, 24.579], [4.041, 2.429, 20.905], [2.683, 4.251, 20.413], [8.074, 7.674, 22.57], [5.353, 0.679, 22.766], [1.494, 5.905, 20.633], [8.118, 2.422, 24.525], [1.26, 0.449, 19.135], [0.428, 2.433, 24.584], [5.232, 9.338, 18.45], [2.828, 7.533, 20.501], [10.498, 6.022, 19.179], [5.436, 5.828, 18.941], [0.426, 9.436, 24.586], [6.826, 4.174, 24.152], [7.938, 7.559, 20.443], [8.738, 9.442, 20.841], [3.646, 9.468, 20.735], [6.316, 8.804, 16.986], [6.798, 5.77, 20.459], [8.074, 4.172, 22.567], [8.118, 9.419, 24.531], [5.353, 4.179, 22.762], [1.576, 7.684, 24.156], [0.103, 0.681, 22.768], [2.707, 0.832, 20.425], [2.824, 7.69, 22.57], [4.133, 4.196, 18.979], [9.049, 1.108, 18.709], [8.073, 0.671, 22.572], [5.353, 7.682, 22.764], [0.749, 4.381, 15.624], [5.364, 2.447, 19.317], [0.101, 7.684, 22.77], [4.238, 2.429, 23.051], [6.824, 7.674, 24.155], [6.753, 2.435, 20.761], [3.527, 9.358, 17.292], [1.574, 0.684, 24.16], [8.123, 5.918, 24.525], [9.489, 2.428, 23.054], [3.779, 1.106, 18.639], [5.677, 2.427, 24.579], [2.869, 9.435, 24.53], [10.149, 1.725, 14.652], [9.489, 4.196, 18.985], [7.965, 4.116, 20.375], [2.238, 0.469, 17.245], [0.076, 2.386, 19.021], [9.308, 2.388, 20.903], [8.288, 6.911, 15.8], [8.018, 0.788, 20.384], [2.824, 4.182, 22.566], [2.874, 5.934, 24.52], [2.871, 2.437, 24.528], [9.491, 5.928, 23.053], [1.958, 3.254, 13.552], [1.36, 7.997, 19.216], [4.061, 5.92, 20.913], [9.487, 9.431, 23.057], [6.822, 0.674, 24.157], [3.803, 7.306, 18.715], [5.68, 5.927, 24.576], [4.241, 5.93, 23.048], [6.608, 3.933, 18.728], [0.103, 4.178, 22.768], [9.266, 5.918, 20.946], [5.876, 6.223, 17.048], [1.578, 4.181, 24.154], [4.236, 9.431, 23.055], [5.676, 9.427, 24.583], [2.824, 0.688, 22.573], [1.113, 9.288, 16.722], [8.95, 9.454, 16.987], [3.553, 9.968, 13.256], [1.511, 2.568, 20.514], [6.148, 7.993, 19.608], [5.485, 2.91, 14.759], [6.308, 0.473, 19.152], [0.706, 6.505, 17.313], [5.548, 0.356, 14.841], [1.512, 4.367, 18.596], [7.477, 9.007, 14.7], [7.807, 1.097, 13.775], [10.062, 7.019, 13.72], [2.42, 0.994, 15.337], [6.396, 5.664, 14.209], [2.959, 6.488, 16.314], [9.041, 7.387, 18.83], [2.143, 7.85, 17.427], [1.144, 2.44, 15.095], [3.28, 3.536, 16.28], [6.576, 7.28, 15.565], [2.119, 4.815, 16.769]]}, "structure_after_r2SCAN": {"cell_angstrom": [10.5, 10.5, 30.0], "elements": "O O Si O O Si O O O O Si Si O Si O O Si Si Si O Si O O O Si Si O O O O Si Si O O O O Si O O O O O Si O Si Si O Si O O O O Si O O O O O O O O Si O Si Si Si O O Si O O O O O Hf O O O O O O Hf Hf Hf Hf O Hf Hf O O O O O O O Hf O Hf O O O O O O Hf O Hf Hf O O Hf O Hf O O O O O Hf Hf Hf O O Hf O O O Hf O O O Hf Hf O O Hf O O O O Hf Hf O O O Ba Ba O O Ba O O O O O O Ba O O O O Nb Nb O Nb Nb", "tags": "1001110011011110011100101001010001101000000101000011000101100111111101012112212121111221111122222121122112221122212211111111222211122122121122221111111111111111111111", "positions_angstrom": [[10.088, 5.421, 11.073], [4.109, 6.675, 7.544], [1.584, 4.051, 8.067], [6.412, 9.866, 12.464], [7.578, 5.189, 11.088], [1.169, 5.688, 10.706], [2.352, 7.379, 5.79], [8.678, 5.124, 7.684], [1.274, 9.312, 12.894], [8.888, 3.4, 9.764], [1.629, 8.667, 6.511], [8.905, 4.291, 11.095], [9.308, 8.804, 12.247], [1.708, 8.713, 9.716], [5.496, 0.082, 10.135], [1.655, 8.47, 8.137], [7.398, 9.168, 8.6], [5.248, 6.189, 13.298], [6.844, 10.459, 11.02], [3.398, 3.938, 11.4], [3.836, 0.393, 6.368], [2.869, 3.189, 7.599], [3.971, 5.176, 13.678], [0.127, 3.354, 7.902], [2.808, 4.493, 12.761], [7.943, 5.652, 6.32], [7.91, 9.407, 5.5], [0.556, 9.622, 10.34], [6.96, 10.434, 7.68], [1.584, 7.192, 10.311], [5.672, 6.67, 7.963], [6.789, 10.482, 6.059], [5.194, 10.15, 5.818], [3.144, 9.496, 9.99], [5.126, 7.648, 13.989], [5.534, 3.272, 6.725], [10.552, 9.745, 11.93], [0.074, 8.82, 6.023], [6.182, 8.06, 8.659], [6.534, 6.389, 6.632], [7.602, 4.289, 5.447], [2.514, 9.981, 6.117], [3.943, 3.288, 6.369], [3.541, 1.656, 10.301], [9.007, 8.393, 6.226], [6.915, 10.318, 13.983], [3.984, 0.674, 7.974], [2.973, 6.073, 6.538], [8.116, 2.613, 7.35], [3.692, 1.853, 5.615], [10.126, 0.847, 12.06], [1.611, 4.566, 9.639], [9.042, 3.619, 8.198], [3.614, 4.779, 5.715], [7.008, 1.477, 5.414], [5.317, 6.026, 11.648], [8.846, 6.849, 5.673], [1.752, 5.613, 12.253], [8.985, 3.259, 12.358], [8.65, 8.45, 7.824], [5.913, 5.393, 8.931], [4.014, 0.311, 9.546], [7.641, 1.338, 11.234], [8.758, 1.615, 12.398], [4.397, 2.678, 11.247], [6.058, 5.04, 10.539], [1.047, 2.134, 17.127], [5.673, 3.462, 10.578], [7.038, 2.917, 6.184], [7.79, 9.533, 10.093], [1.665, 5.462, 7.289], [4.753, 2.001, 12.634], [0.548, 5.972, 24.544], [4.195, 2.469, 20.875], [2.827, 4.3, 20.367], [8.189, 7.714, 22.535], [5.468, 0.718, 22.73], [1.637, 5.956, 20.594], [8.233, 2.462, 24.489], [1.43, 0.488, 19.097], [0.543, 2.472, 24.549], [5.41, 9.37, 18.406], [2.971, 7.583, 20.459], [10.647, 6.054, 19.14], [5.588, 5.868, 18.91], [0.541, 9.475, 24.55], [6.941, 4.213, 24.116], [8.09, 7.594, 20.401], [8.888, 9.479, 20.827], [3.8, 9.514, 20.708], [6.492, 8.827, 16.962], [6.953, 5.802, 20.419], [8.189, 4.211, 22.531], [8.233, 9.459, 24.495], [5.468, 4.218, 22.726], [1.691, 7.724, 24.121], [0.218, 0.72, 22.733], [2.869, 0.881, 20.377], [2.939, 7.729, 22.534], [4.294, 4.238, 18.954], [9.216, 1.112, 18.676], [8.189, 0.71, 22.537], [5.468, 7.721, 22.728], [0.873, 4.419, 15.597], [5.524, 2.487, 19.289], [0.216, 7.723, 22.734], [4.353, 2.469, 23.016], [6.939, 7.714, 24.12], [6.907, 2.473, 20.728], [3.686, 9.412, 17.299], [1.689, 0.723, 24.124], [8.238, 5.958, 24.49], [9.604, 2.468, 23.018], [3.939, 1.177, 18.598], [5.792, 2.466, 24.544], [2.984, 9.474, 24.494], [10.286, 1.751, 14.651], [9.648, 4.224, 18.953], [8.114, 4.149, 20.328], [2.405, 0.525, 17.204], [0.23, 2.406, 18.988], [9.452, 2.415, 20.865], [8.421, 6.905, 15.746], [8.17, 0.815, 20.335], [2.94, 4.221, 22.53], [2.989, 5.973, 24.485], [2.986, 2.476, 24.492], [9.606, 5.967, 23.018], [2.066, 3.286, 13.508], [1.519, 8.073, 19.179], [4.197, 5.968, 20.884], [9.602, 9.47, 23.021], [6.938, 0.713, 24.121], [3.941, 7.333, 18.674], [5.796, 5.967, 24.54], [4.356, 5.97, 23.012], [6.773, 3.962, 18.69], [0.218, 4.218, 22.732], [9.409, 5.958, 20.909], [6.012, 6.261, 17.029], [1.694, 4.221, 24.119], [4.352, 9.47, 23.019], [5.791, 9.466, 24.547], [2.939, 0.727, 22.537], [1.299, 9.343, 16.659], [9.133, 9.466, 16.882], [3.676, 10.022, 13.265], [1.666, 2.61, 20.472], [6.299, 8.02, 19.568], [5.672, 2.957, 14.748], [6.465, 0.504, 19.128], [0.86, 6.556, 17.29], [5.711, 0.394, 14.855], [1.674, 4.42, 18.565], [7.61, 9.02, 14.668], [7.958, 1.097, 13.745], [10.103, 7.068, 13.594], [2.586, 1.057, 15.307], [6.523, 5.65, 14.174], [3.086, 6.562, 16.246], [9.193, 7.431, 18.797], [2.31, 7.904, 17.391], [1.28, 2.485, 15.06], [3.407, 3.597, 16.242], [6.713, 7.297, 15.53], [2.246, 4.877, 16.721]]}, "run_times": ["melt and quench of 2 cells with the learned potential PET-MAD, 64 runs (166 atoms): 2,887 to 5,037 s each on 4 vCPUs (AMD EPYC, Intel Xeon).", "r²SCAN relaxation, 128 runs (166 atoms): 111 to 1,310 s each on 16 vCPUs (AMD EPYC, Intel Xeon).", "HSE06 single point, 4 runs (166 atoms): 377 to 458 s each on 16 vCPUs (AMD EPYC)."]}